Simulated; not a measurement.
{"formula": "Tl4MnCl6", "space_group": "P4/mnc", "property": "magnetic ordering temperature, exchange couplings and magnons", "method": {"name": "r²SCAN+U+rVV10 (U = 1.7 eV on Mn) fit to collinear orders' energies, with a classical Monte Carlo", "program": "The DFT code and UppASD 6.0.2", "known_error": "On oxides and fluorides with a U it was mostly too low, and came within a quarter of the measured ordering temperature for 7 of 9 in our first test but only 1 of 11 in a second, where it gave 0.1 to 2 times the measured one, and it was far too high for a ferromagnetic iodide."}, "notes": ["These values belong to the calculated collinear order, which may well not be the real one, and another order would have others.", "The couplings are from the energies of collinear orders, with the relaxed crystal held. 12 runs were made, in cells of up to 44 atoms. The k-meshes have 8 to 27 points.", "The magnons are from linear spin-wave theory without anisotropy.", "The Curie–Weiss temperature is much rougher than an ordering temperature, and can have the wrong sign where couplings compete.", "A coupling's neighbours are the number of such pairs that an atom of its first site has, on average.", "With the same couplings, quantum spins S would have mean-field and Curie–Weiss temperatures (S + 1)/S times as large as these classical ones.", "With a U the couplings and magnons may still be too strong. Classical spins order too low, which can hide that in the temperature.", "The values leave out spin–orbit coupling.", "The remaining notes are on the crystal's structure and ground state.", "In our tests on five chlorides and bromides, the gap in r²SCAN with a U was up to 1.5 eV too narrow.", "With spin–orbit coupling a gap in r²SCAN+U+rVV10 is usually too narrow, so it needn't be nearer the real one than the gap without.", "r²SCAN+U+rVV10 can choose the wrong magnetic order, or give one to a crystal that really has none."], "caution": "Some of these results are doubtful; see the notes after them.", "structure": {"cell": {"a": 8.259, "c": 8.934}, "sites": [["Tl", "8g", 0.1484, 0.6484, 0.25], ["Mn", "2a", 0, 0, 0], ["Cl", "4e", 0, 0, 0.2789], ["Cl", "8h", 0.1328, 0.2871, 0]], "relaxed_in": "r²SCAN+U+rVV10 (U = 1.7 eV on Mn)", "starting_structure": "a calculated one from the Alexandria database"}, "values": {"neel_temperature_K": 0.72, "mean_field_temperature_K": 1.1, "curie_weiss_temperature_K": -2.6, "model_keeps_the_order": true, "magnon_bandwidth_meV": 0.16, "fastest_magnon_speed_km_per_s": 0.095, "slowest_magnon_speed_km_per_s": 0.06, "mean_spins_with_what_they_induce_μB": {"Mn": 5.0}, "chief_couplings": [{"pair": "Mn–Mn", "distance_Å": 7.35, "neighbours": 8, "spins": "opposed", "J_meV": -0.06}, {"pair": "Mn–Mn", "distance_Å": 8.26, "neighbours": 4, "spins": "parallel", "J_meV": -0.02}, {"pair": "Mn–Mn", "distance_Å": 8.93, "neighbours": 2, "spins": "parallel", "J_meV": -0.05}]}, "ground_state": {"method": "r²SCAN+U+rVV10", "program": "dft", "energy_above_hull_meV_per_atom": 9, "magnetic_order": "antiferromagnetic", "kind_of_order_is_decided_in_this_method": false}, "notes_on_the_results": {"notes": ["They are fitted to E = −Σ J e·e over pairs of unit vectors, so a positive J favours parallel spins. There are 3 couplings, out to 8.9 Å, which take in those of longer bonds. The fit misses the energies by 0.00 meV per spin, where those energies span 0.49 meV per spin.", "All of one atom's couplings add up to: Mn +0.29 meV. In such a sum each counts as positive where it favours this order. In the model, parallel spins lie 0.49 meV per spin above this order, with the structure held.", "In the model this order is stable against every small turn, so no spiral, canting or other order lies lower.", "Couplings that oppose this order cancel 40% of those that favour it. The Monte Carlo's figure is sensitive to errors in that share.", "The remaining notes are on the crystal's structure and ground state.", "The magnetic order is undecided, since the lowest states are too close to rank with confidence. The spins lie 7.4 Å or more apart and hardly couple, so they would be paramagnetic at all but the lowest temperatures.", "The gap depends on the order: in r²SCAN+U+rVV10 and on the same k-points, another state, with a net moment of 5.0 μB per formula unit, has a gap that is 0.05 eV narrower."]}, "run_times": {"this_property": ["r²SCAN+U+rVV10 single point, 11 runs (spin-polarised): from 8 s (22 atoms, 3×3×3 k-mesh) to 30 s (44 atoms, 8 k-points) on 16 vCPUs (Intel Xeon), summing to 3.8 min.", "r²SCAN+U+rVV10 single point (22 atoms, 3×3×3 k-mesh, spin-polarised): 36 s on 4 vCPUs (Intel Xeon).", "UppASD, classical Heisenberg Monte Carlo temperature scan with the model's ground state and spin waves (2 spins and 14 couplings per cell, supercells of some thousands of spins): 23 s on 16 vCPUs (AMD EPYC).", "Together these used 69 vCPU-minutes."]}}